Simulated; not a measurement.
{"formula": "ZrO2", "space_group": "P2_1/c", "property": "point defect", "of": {"defect": "C on O's site", "site": ["O", "4e", 0.0503, 0.7573, 0.0222]}, "method": {"name": "DD-RSH-CAM supercell at one k-point, with the atoms held where r²SCAN left them after a search in PBEsol, and corrected for its size", "program": "VASP 6.6.1, with our DFT code for the band gap and the permittivities, and pydefect 0.10.1 for the correction", "known_error": "Four deep acceptors' levels were 0.4 to 1.2 eV deeper than measured."}, "notes": ["The remaining notes are on the crystal's structure and ground state.", "The gap in r²SCAN is typically 20 to 30% too narrow, by our tests."], "caution": "Some of these results are doubtful; see the notes after them.", "values": {"host_band_gap_eV": 6.16, "stable_charges": null, "transition_levels": [{"charges": "+4/+3", "above_valence_band_eV": 3.09, "below_conduction_band_eV": 3.08}, {"charges": "+3/+1", "above_valence_band_eV": null, "below_conduction_band_eV": null}, {"charges": "+1/-2", "above_valence_band_eV": 3.57, "below_conduction_band_eV": 2.6}]}, "structure": {"cell": {"a": 5.154, "b": 5.226, "c": 5.331, "beta": 99.41}, "sites": [["Zr", "4e", 0.2239, 0.0421, 0.2903], ["O", "4e", 0.0503, 0.7573, 0.0222], ["O", "4e", 0.4311, 0.1671, 0.6554]], "relaxed_in": "r²SCAN", "starting_structure": "a calculated one from the Open Quantum Materials Database"}, "ground_state": {"method": "r²SCAN", "program": "our DFT code", "energy_above_hull_meV_per_atom": 0, "magnetic_order": "none"}, "notes_on_the_results": {"notes": ["Charges from +4 to −2 were calculated, in a supercell of 72 atoms whose images lie 9.6 Å apart. There, at one mean-value k-point, away from Γ, VASP relaxed 28 defect structures with PBEsol, and then, with r²SCAN, the best at each charge that the defect held. A relaxation stops, often at its first step in the second functional, once it is predicted to gain under 4 meV more in the first or 8 meV in the second, and that gain is counted. One that runs out of steps may have up to 50 meV left. The size correction (after Kumagai and Oba) uses a static permittivity of 17 to 23 by axis. Of two sites it is on the one that is lowest at a charge of −2, by 0.94 eV in PBEsol. Its other charges were started only there, and on another site its levels may differ.", "VASP then ran DD-RSH-CAM on seven of the defect's structures and on the perfect cell, with the atoms held. Those are the states that were stable in r²SCAN or might become so, and the hybrid hasn't tested any other charge. The valence-band top is the perfect cell's highest level, moved by r²SCAN's step from its k-point to the true top, and the gap of 6.2 eV is DD-RSH-CAM's by our DFT code. DD-RSH-CAM's share of exact exchange falls from 100% at short range to 21% at long range, which is the inverse of the crystal's electronic permittivity, and is half way between at 0.3 Å. Where a band edge is made of d levels whose shell isn't full, DD-RSH-CAM's gap can be far too wide: by 1 to 3 eV in the monoxides from MnO to NiO (Liu et al., 2020, J. Phys.: Condens. Matter 32, 015502). In our tests it is 0.7 eV too wide in TiO₂, whose shell is empty, and in LiCoO₂, whose cobalt has no moment, it is 6.5 eV where HSE06 gives 4.2.", "The study in r²SCAN has these doubts. The closed shell at a charge of +2 came out unstable beside a stable open one, from whose structure it wasn't started. So a lower form or spin of it may have been missed, and its energy and levels aren't settled. That charge may be the lowest in mid-gap, so the energy there isn't settled. The hybrid ran only on its structures, so a level beside a charge of +2 isn't settled here either.", "As the Fermi level rises through the gap, the defect's charge seems to go from +4 to +3, then +1, then −2. (+4/+3) lies 3.09 eV above the valence-band top and 3.08 eV below the conduction-band bottom. (+3/+1) isn't settled, and came out 3.51 eV above the valence-band top and 2.66 eV below the conduction-band bottom. It takes more than one electron at once (negative U), and there the charge +2 lies 0.40 eV higher. (+1/−2) lies 3.57 eV above the valence-band top and 2.60 eV below the conduction-band bottom. It takes more than one electron at once, but there the charge 0 lies 0.00 eV higher and −1 lies 0.09 eV higher, so near that a negative U isn't shown.", "Counting from the valence-band top, the study from r²SCAN's energies, in HSE06's gap of 5.2 eV, has (+4/+3) at 2.34 eV; (+3/+1) at 2.75 eV; (+1/−1) at 2.80 eV; (−1/−2) at 2.83 eV. That puts (+4/+3) 2.87 eV, (+3/+1) 2.45 eV, (+1/−1) 2.41 eV and (−1/−2) 2.38 eV below HSE06's conduction-band bottom. Not all of that study's levels are settled.", "At a charge of −2, it has 4 Zr at 2.11 to 2.17 Å and 2 O at 2.65 to 2.69 Å, where O had 4 Zr at 2.15 to 2.27 Å and 2 O at 2.55 to 2.59 Å. At a charge of +1, with one unpaired electron and 71% of the atoms' spin on one C and one O, it has 2 O at 1.41 to 2.65 Å and 2 Zr at 2.17 to 2.22 Å, where O had 4 Zr at 2.15 to 2.27 Å and 2 O at 2.55 to 2.59 Å (of which 2 Zr are now 2.41 to 2.49 Å away), and lies 0.5 Å off the site. At a charge of +3, with one unpaired electron and 51% of the atoms' spin on one C, it has 2 O at 1.36 to 1.40 Å and 1 Zr at 2.22 Å, where O had 4 Zr at 2.15 to 2.27 Å and 2 O at 2.55 to 2.59 Å (of which 3 Zr are now 2.49 to 3.71 Å away and 2 O are now 3.11 to 3.93 Å away), and lies 1.7 Å off the site. At a charge of +4, it has 3 O at 1.42 to 1.51 Å, where O had 4 Zr at 2.15 to 2.27 Å and 2 O at 2.55 to 2.59 Å (of which 4 Zr are now 2.60 to 4.28 Å away and 2 O are now 2.80 to 3.81 Å away), and lies 1.9 Å off the site.", "At a charge of +2, DD-RSH-CAM leaves a force of 0.8 eV/Å, net of any in the perfect cell, on an atom of a localised state that misses being stable by 0.40 eV, so that state might gain up to some tenths of an eV by relaxing.", "No charge more positive than +4 was calculated, though it may reach one, so a level may be missing. Only the nearest neighbours are listed, so longer bonds may be left out.", "The remaining notes are on the crystal's structure and ground state.", "The crystal's relaxation moved far from the starting structure."]}, "run_times": {"this_property": ["Our DFT code, r²SCAN DFPT permittivity and Born charges with their ground state (12 atoms, 72 k-points, further k-points of its own for the field's response): 11 s on 16 vCPUs (AMD EPYC).", "Our DFT code, RPA@r²SCAN dielectric matrix at one q-point with its ground state (12 atoms, 4 k-points, 1,272 empty bands, 150 eV screening cutoff): 13 s on 16 vCPUs (AMD EPYC).", "Our DFT code, DD-RSH-CAM single point (12 atoms, 40 k-points): 21 s on 16 vCPUs (AMD EPYC).", "Our DFT code, DD-RSH-CAM's screened stand-in single point with band energies (12 atoms, 40 k-points, bands at 3 k-points): 42 s on 16 vCPUs (Intel Xeon).", "Our DFT code, r²SCAN single point (12 atoms, 72 k-points): 22 s on 4 vCPUs (Intel Xeon).", "Our DFT code, HSE06 single point with band energies (12 atoms, 40 k-points, bands at 3 k-points): 31 s on 16 vCPUs (AMD EPYC).", "Our DFT code, r²SCAN single point with band energies (12 atoms, 126 k-points, bands at 4 k-points): 12 s on 4 vCPUs (Intel Xeon).", "Our DFT code, r²SCAN DFPT Γ-point phonons, permittivity and Born charges with their ground state (12 atoms, 72 k-points, further k-points of its own for the field's response): 23 s on 16 vCPUs (AMD EPYC).", "pydefect, finite-size charge corrections, 36 runs: 2 to 4 s each on 4 vCPUs, summing to 93 s.", "Its runs, timed or not, include those on the perfect crystal, and the semilocal search for the defect's structures."]}}